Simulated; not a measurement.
{"material": "amorphous Ti₈₉Ta₁₁ oxide", "nominal_atomic_percent": {"O": 67.27, "Ta": 3.6, "Ti": 29.13}, "how_its_cells_were_made": "The learned potential PET-MAD-S 1.6 cooled 6 melts of about 100 atoms (starting temperature 2800 to 3400 K) at 62 to 74 K/ps, with its pressure corrected to DFT's, to 45% of their starting temperature, and then to 300 K in a few ps. VASP, in r²SCAN+rVV10 without spin, then relaxed each glass's atoms and volume at 0 K. Springs kept the hot anions from pairing. So fast a quench leaves more disorder than a real glass has, and the composition may really crystallise or unmix.", "cell": "Number 1 of 6. One cell's values scatter about the glass's.", "atoms_in_the_cell": {"O": 68, "Ta": 4, "Ti": 29}, "structure": {"method": "A learned potential's quench, last relaxed in r²SCAN+rVV10 by our DFT code.", "cubic_cell_side_angstrom": 10.613, "positions_angstrom": {"O": [[1.61, 9.61, 0.47], [0.3, 8.51, 2.3], [1.09, 0.49, 2.46], [0.98, 0.24, 6.65], [1.97, 4.12, 3.95], [10.03, 2.43, 5.87], [4.03, 4.67, 9.25], [9.97, 3.2, 3.27], [9.13, 5.22, 5.11], [5.57, 0.32, 8.23], [7.22, 3.5, 6.15], [7.76, 2.13, 8.43], [7.74, 3.16, 1.53], [2.2, 6.71, 8.56], [7.17, 4.32, 3.78], [3.03, 6.41, 5.96], [6.6, 6.3, 5.32], [8.8, 5.53, 2.21], [10.61, 0.7, 10.33], [5.11, 6.99, 8.0], [5.51, 2.48, 10.29], [1.62, 7.26, 0.14], [6.1, 8.91, 6.17], [3.51, 10.37, 3.75], [6.6, 9.93, 3.64], [8.79, 7.75, 4.12], [4.02, 8.63, 9.7], [4.59, 7.98, 4.11], [0.31, 5.51, 0.98], [1.7, 1.67, 4.78], [3.07, 8.09, 2.13], [7.49, 0.66, 10.59], [2.39, 10.41, 8.75], [5.29, 6.37, 0.36], [5.0, 3.79, 1.64], [8.75, 10.47, 2.2], [6.22, 8.95, 0.82], [9.05, 10.23, 8.27], [0.72, 3.02, 1.33], [0.55, 2.01, 8.3], [3.94, 0.08, 1.0], [8.65, 7.85, 6.94], [7.77, 1.88, 3.94], [0.88, 6.54, 3.7], [7.0, 4.34, 9.67], [4.67, 4.49, 6.68], [4.58, 5.47, 3.91], [9.84, 10.06, 4.56], [9.4, 3.24, 10.4], [1.23, 4.24, 9.44], [3.12, 1.99, 7.18], [7.16, 8.22, 8.92], [9.83, 6.58, 8.91], [1.55, 8.83, 4.85], [0.36, 6.68, 6.24], [7.62, 0.46, 6.09], [6.4, 6.93, 2.61], [5.87, 1.24, 2.04], [9.33, 8.86, 0.08], [2.68, 2.14, 10.35], [4.99, 3.08, 4.17], [0.46, 8.84, 8.67], [3.02, 2.38, 2.37], [9.51, 4.33, 7.63], [3.05, 5.62, 2.01], [7.48, 5.75, 7.54], [3.74, 10.09, 6.22], [1.58, 4.25, 6.55]], "Ta": [[3.71, 5.84, 7.71], [1.32, 2.41, 6.58], [8.8, 3.34, 4.88], [7.8, 6.26, 3.62]], "Ti": [[7.38, 0.45, 7.85], [3.56, 4.09, 3.1], [2.69, 9.92, 2.0], [10.33, 10.05, 1.07], [1.22, 2.27, 2.98], [5.07, 9.51, 4.71], [1.57, 5.68, 5.28], [5.74, 4.56, 5.26], [7.0, 10.41, 1.54], [8.18, 0.06, 4.35], [4.54, 6.87, 2.62], [7.8, 4.02, 7.91], [5.64, 7.92, 10.05], [3.81, 0.44, 7.8], [0.77, 5.92, 9.74], [1.48, 6.71, 1.93], [6.8, 7.48, 6.98], [9.61, 4.01, 1.51], [9.44, 6.1, 6.97], [10.54, 8.35, 4.06], [0.9, 2.57, 10.13], [9.12, 8.4, 8.95], [0.33, 0.05, 8.36], [4.13, 1.89, 0.81], [2.2, 10.41, 5.16], [6.35, 2.81, 2.85], [2.21, 8.64, 9.58], [5.34, 4.51, 10.44], [7.58, 2.47, 10.4]]}}, "density": {"method": "The volume that VASP's r²SCAN+rVV10 gave after the learned potential's quench.", "known_error": "It was 4% from the measured density (root mean square) in 45 oxide glasses and dense films.", "g_per_cm3": 4.44}, "thermal_conductivity": {"method": "Calculated by the harmonic theory of Allen and Feldman, in r²SCAN+rVV10 without spin, by our plane-wave PAW DFT code. That relaxed the cell's atoms again at its volume, to 0.003 eV/Å, and found its force constants by perturbation theory, at 500 eV and Γ. They were interpolated to 4×4×4 wavevectors, with the long-ranged forces of the Born charges. A mode's diffusivity sums its couplings to the others by the heat flux, and we gave that sum's delta function a Gaussian's standard deviation of 1.2 meV, which is four spacings of the lower half of the modes. The modes have Bose–Einstein statistics, and the structure is frozen at every temperature. Anharmonicity, the long free paths of sound waves, any electrons' heat and a film's interfaces are left out.", "known_error": "It usually reads low, and it failed its check on films. For about 55 bulk oxide glasses at room temperature, it gave a median 0.8 of the measured value, and 0.65 to 1.1 for eight in ten. About a quarter of those were measured as diffusivities, which we multiplied by our own heat capacities. For 19 oxide and nitride films the median was 0.8 too, but that range was 0.5 to 1.6, and it predicted the changes between one laboratory's films no better than assuming none. In–Zn and In–Ga–Zn oxides read 0.45 to 0.75, and no oxide of Hf or Zr could be checked. Other temperatures are nearly unchecked, and the cold values can be much lower still, as Si₃N₄'s was at 100 K.", "at_300_k_w_per_m_k": 1.06, "along_x_y_and_z_at_300_k_w_per_m_k": [1.08, 1.03, 1.05], "by_temperature_w_per_m_k": {"100 K": 0.463, "150 K": 0.686, "200 K": 0.85, "250 K": 0.969, "300 K": 1.06, "400 K": 1.17, "500 K": 1.23, "600 K": 1.27}}, "dielectric_response": {"method": "Perturbation theory in r²SCAN+rVV10 by our DFT code, on a shifted 2×2×2 mesh, with the ions' part from the harmonic modes at Γ. One soft mode can dominate that part in a cell.", "known_error": "These weren't themselves checked against measurements. In 356 oxide cells both constants were a median 2% above those of a method in VASP, whose static constant erred by about 25% against measured oxides. That one was 1.6 to 1.8 times too high for five of nine films with much La or Zr, and only 0.4 to 0.6 of the four highest measured constants, those of Nb₂O₅, SrTa₂O₆, LaLuO₃ and a bismuth borate.", "electronic_dielectric_constant": 5.35, "static_dielectric_constant": 31.2, "mean_born_charges_e": {"O": -2.68, "Ta": 6.54, "Ti": 5.37}}, "run_times": ["r²SCAN+rVV10 relaxation, perturbation theory with a field and Allen–Feldman sums in our DFT code (101 atoms): 528 s on 16 vCPUs (AMD EPYC)."]}